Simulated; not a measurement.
{"formula": "YScO3", "space_group": "Pnma", "property": "large polarons", "method": {"name": "r²SCAN, by Fröhlich's model and Feynman's solution of it, from the band masses, the Born charges and the vibrations at Γ", "program": "dft", "known_error": "In our tests on six simple semiconductors and halides, the electrons' coupling lay within 20% of the value that follows from measurements in five (listed by Devreese, arXiv:cond-mat/0004497) and was half of it in CuCl (whose measured phonon we took from memory), and holes, edges of d or f bands and compounds of Pb, Bi or Po weren't tested."}, "notes": ["Masses are in electron masses, at the polar phonons' energy from each band edge, and α is the Fröhlich coupling. The model leaves out short-range forces, which can trap a carrier whatever its α.", "Here k is in the reciprocal vectors of the cell that is given.", "The remaining notes are on the crystal's structure and ground state.", "The gap in r²SCAN is typically 20 to 30% too narrow, by our tests."], "structure": {"cell": {"a": 5.712, "b": 7.912, "c": 5.42}, "sites": [["Y", "4c", 0.0631, 0.25, 0.4801], ["Sc", "4a", 0, 0, 0], ["O", "4c", 0.4433, 0.25, 0.6294], ["O", "8d", 0.194, 0.5678, 0.6912]], "relaxed_in": "r²SCAN", "starting_structure": "a calculated one from the Materials Project"}, "values": {"electron_frohlich_coupling": 4.85, "electron_polaron_binding_meV": 375, "electron_polaron_mass_m_e": null, "hole_frohlich_coupling": 3.35, "hole_polaron_binding_meV": 254, "hole_polaron_mass_m_e": null, "mean_longitudinal_polar_phonon_meV": 71}, "ground_state": {"method": "r²SCAN", "program": "dft", "energy_above_hull_meV_per_atom": 15, "magnetic_order": "none"}, "notes_on_the_results": {"notes": ["ε∞ is 4.35 and ε₀ is 26.1, and 1/ε∞ − 1/ε₀, as a mean over directions, is 0.191. The longitudinal polar modes that screen most lie between 39 and 87 meV.", "Electrons, at Γ: the conductivity mass is 3.1, and α uses ⟨√m⟩² = 3.3. Summed over the polar modes, α is 4.85, and with a mean phonon of 72 meV the length √(ħ/2mω) is 4.0 Å. The polaron is bound by 375 meV, and its mass is 17. With the band's anisotropy, the coupling adds to the polaron's mass, to first order, as α = 6.60 would in a round band. By direction and band, the masses run from about 1.4 to 11 or more, so one mass stands for them only roughly. The polaron's mass counts as no value, since at so strong a coupling it rises steeply with any error in α, and the carrier may trap itself. Many carriers would lie further from the edge than the band was followed, so the conductivity mass and the polaron's mass are rough. Another valley at the zone-boundary point k = (0.5, 0, 0.5), 0.09 eV further from the gap, is left out.", "Holes, at Γ: the conductivity mass is 1.5, and α uses ⟨√m⟩² = 1.6. Summed over the polar modes, α is 3.35, and with a mean phonon of 72 meV the length √(ħ/2mω) is 5.7 Å. The polaron is bound by 254 meV, and its mass is 4.3. With the band's anisotropy, the coupling adds to the polaron's mass, to first order, as α = 4.81 would in a round band. By direction and band, the masses run from about 0.43 to 4.2 or more, so one mass stands for them only roughly. So heavy a carrier, with so short a length, may really be a small polaron, which this model doesn't describe. The band is no ellipsoid, and by a rough estimate its warping could change the polaron's mass by over a fifth. So the polaron's mass counts as no value.", "Each band within 0.12 eV of an edge is calculated out to 0.4 Å⁻¹ from it, and interpolated smoothly between the calculated directions. The conductivity mass is from the carriers' mean squared speed in those bands, by Boltzmann's weights. Their kT is set to two fifths of the phonons' energy, so that a parabolic band's current would be carried at that energy.", "For the coupling and the range of masses, a band is taken as a parabola in each direction, which understates α and the polaron's mass where it flattens further out. Where it doesn't reach the phonons' energy, the parabola is fitted where it comes nearest to that, and is rough. In the coupling, a split-off band counts by its Boltzmann factor at 300 K, or is left out if it's over 0.04 eV away and flat in some direction. A polaron's mass is the conductivity mass times the factor that Feynman's whole solution gives for the ellipsoid that best fits its band."]}, "run_times": {"this_property": ["r²SCAN DFPT Γ-point phonons, permittivity and Born charges with their ground state (20 atoms, 36 k-points, 144-point k-mesh for the field's response in a reduced basis): 5.2 min on 16 vCPUs (Intel Xeon).", "r²SCAN single point with band energies (20 atoms, 36 k-points, bands at 56 k-points): 9 s on 16 vCPUs (Intel Xeon).", "r²SCAN single point with band energies, 4 runs (20 atoms, 36 k-points): from 9 s (bands at 4 k-points) to 1.8 min (bands at 169 k-points) on 4 vCPUs (Intel Xeon), summing to 2.3 min.", "Together these used 94 vCPU-minutes."]}}